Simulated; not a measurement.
{"formula": "Bi2MoO6", "space_group": "Cmce", "property": "vacancy", "of": {"defect": "Bi vacancy", "charge": 0}, "method": {"name": "r²SCAN supercell, relaxed in a fixed cell", "program": "dft", "known_error": "In 25 pure metals the vacancy's energy was 0.3 eV from the measured one on average and up to 1.1 eV off, and five vacancies other than O's in compounds with a gap were 0.2 to 1.1 eV too low; no alloy or metallic compound was checked, and of magnetic compounds only two oxides, whose O vacancies were 0.3 and 0.9 eV too high."}, "notes": ["Only the neutral defect was calculated, though in a crystal with a gap a charged one may cost less.", "The values leave out spin–orbit coupling.", "The remaining notes are on the crystal's structure and ground state.", "A real form can lie above another if it is made at high pressure or temperature. DFT can also misrank two forms, as r²SCAN puts rutile above anatase, and hcp Co above bcc."], "caution": "The crystal's structure or ground state is in some doubt; see the notes after the results.", "values": {"formation_energy_with_its_atom_put_in_its_element_eV": null, "element_as": null, "change_of_net_moment_muB": null}, "structure": {"cell": {"a": 5.374, "b": 16.632, "c": 5.387}, "sites": [["Bi", "8f", 0, 0.1726, 0.4769], ["Mo", "4a", 0, 0, 0], ["O", "8e", 0.25, 0.2499, 0.25], ["O", "8e", 0.25, 0.4813, 0.25], ["O", "8f", 0, 0.1099, 0.0766]], "relaxed_in": "r²SCAN", "starting_structure": "a calculated one from the Materials Project"}, "ground_state": {"method": "r²SCAN", "program": "dft", "energy_above_hull_meV_per_atom": 59, "magnetic_order": "none"}, "notes_on_the_results": {"notes": ["Its energy isn't settled. Of the 34 atoms over 5.1 Å away, it moves 2 by more than the 0.5 Å that is allowed. The largest such move is O's 0.59 Å, so the supercell may be too small for it, or the crystal unstable. The crystal itself has a lower form, into which the defect lets it relax. With the atom put back, the supercell of 72 atoms relaxes to 50 meV per atom under the crystal, or 3.63 eV in all. There O has moved furthest, by 0.56 Å, and to within 0.1 Å the space group is Pc. In a supercell of 72 atoms that repeats every 10.3 Å, the calculation gave 6.05 eV for the vacancy, against rhombohedral Bi (space group R-3m). That is after 0.23 eV was taken off, by an estimate, for electrons or holes that crowd the bands. The vacancy is set against the supercell relaxed without it, which lies 3.63 eV under the undistorted crystal. The cell's net moment changed by 1.00 μB. A lone vacancy's energy in this crystal may be very different, so nothing here counts as a value. A learned potential (PET-OMat) finds the crystal itself ready to distort, as DFT does, so DFT started from the undistorted crystal. There was no general search for other minima, and one may be lower. Four further starting structures for DFT had a new bond between two of the vacancy's anions. One of those gave the lowest form. Its lead over the other forms may include the crystal's own gain.", "The remaining notes are on the crystal's structure and ground state.", "The crystal lies 59 meV per atom above another structure of this formula, a measured one (COD 9011351) in space group Pca2_1.", "In r²SCAN, a gap as narrow as this crystal's is often half the real one, or less."]}, "run_times": {"this_property": ["The learned potential PET-OMat, relaxations of a supercell with a vacancy (71 atoms, 1 defect position): 3.2 min on 16 vCPUs (AMD EPYC).", "r²SCAN relaxation in a fixed cell, 11 runs (16 k-points): from 79 s (72 atoms, 7 steps) to 3.7 min (71 atoms, 14 steps) on 16 vCPUs (AMD EPYC), summing to 32 min.", "r²SCAN single point, 13 runs: from 68 s (71 atoms, 16 k-points, spin-polarised) to 3.9 min (71 atoms, 45 k-points, spin-polarised) on 16 vCPUs, summing to 24 min.", "r²SCAN single point, 2 runs (18 atoms): 37 s (64 k-points) and 38 s (180 k-points) on 4 vCPUs (AMD EPYC).", "Together these used 16 vCPU-hours.", "Its runs, timed or not, include those on the perfect crystal, but not any shared ones behind its element's energy."]}}